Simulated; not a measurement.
{"formula": "Co2MnTe6", "space_group": "C2/m", "property": "electric field gradients and quadrupole couplings", "method": {"name": "r²SCAN+rVV10", "program": "dft", "known_error": "In our tests on 74 crystals, none a known magnet or with a U, 83 quadrupole couplings lay typically 10% from the measured ones, but small ones can be far off, and in four salts with nearly degenerate d orbitals Fe's Mössbauer splittings were mostly 1.6 to 3 times too large."}, "notes": ["The gradients are for atoms at rest. Vzz is the tensor's principal value of largest size. A coupling is the size of eQVzz/h, for the isotope's tabulated quadrupole moment Q (Stone, IAEA, INDC(NDS)-0833, 2021). A site's number counts its element's sites in the structure's order.", "Spin–orbit coupling is left out, which can move the gradients at and beside Te. In our tests it moved some heavy elements' by next to nothing, and Bi's in Bi₂Se₃ by over half.", "The gradients are those of the magnetic state, whose order, uneven filling of the orbitals or slight distortion can give a site a gradient or an asymmetry that the structure's symmetry forbids. Where it makes a site's atoms differ, the largest is given. An NQR line leaves out the hyperfine field of that order, which would split it.", "The remaining notes are on the crystal's structure and ground state.", "r²SCAN+rVV10 can give a metal moments that are too large, or that the real one lacks, and can choose the wrong order."], "caution": "Some of these results are doubtful; see the notes after them.", "structure": {"cell": {"a": 12.409, "b": 3.74, "c": 10.569, "beta": 115.77}, "sites": [["Co", "4i", 0.3373, 0, 0.6696], ["Mn", "2a", 0, 0, 0], ["Te", "4i", 0.0088, 0, 0.2577], ["Te", "4i", 0.3175, 0, 0.4205], ["Te", "4i", 0.3309, 0, 0.9069]], "relaxed_in": "r²SCAN+rVV10", "starting_structure": "a calculated one from the Alexandria database"}, "values": {"sites": {"Co": {"Vzz_1e21_V_per_m2": 1.11, "asymmetry": 0.62, "Vzz_axis": "along a", "isotope": "59Co", "quadrupole_coupling_size_MHz": 11.3, "highest_NQR_line_MHz": 2.32}, "Mn": {"Vzz_1e21_V_per_m2": 1.06, "asymmetry": 0.75, "isotope": "55Mn", "quadrupole_coupling_size_MHz": 8.49, "highest_NQR_line_MHz": 2.34}, "Te1": {"Vzz_1e21_V_per_m2": 8.36, "asymmetry": 0.68}, "Te2": {"Vzz_1e21_V_per_m2": -6.14, "asymmetry": 0.07}, "Te3": {"Vzz_1e21_V_per_m2": -9.58, "asymmetry": 0.09}}}, "ground_state": {"method": "r²SCAN+rVV10", "program": "dft", "energy_above_hull_meV_per_atom": 44, "magnetic_order": "ferromagnetic", "kind_of_order_is_decided_in_this_method": false}, "notes_on_the_results": {"notes": ["By Löwdin's projections, Co's d orbitals hold 7.98 electrons, and dxy + dx²−y² − (dxz + dyz)/2 − dz² is +0.04, with z along the axis of Vzz. These counts move charge from anions to cations, so they compare only between sites with like neighbours, and to about 0.03 electron. A positive imbalance makes Vzz more positive, but uneven p orbitals, which aren't counted, often outweigh it.", "At Mn, Te1, Te2 and Te3, a coarser mesh of k-points may change the gradient by up to a quarter, or by 0.04 × 10²¹ V/m² where it is small.", "The remaining notes are on the crystal's structure and ground state.", "Started from a learned potential's guess instead, DFT relaxes the crystal into another form, with space group C2/m and 23.81 Å³ per atom, which is 14 meV per atom lower, and which the energy above the hull doesn't count.", "The magnetic order is undecided, since the lowest states are too close to rank with confidence."]}, "run_times": {"this_property": ["r²SCAN+rVV10 single point with electric field gradients, 2 runs (9 atoms, spin-polarised): 2.1 min (972 k-points) and 3.5 min (2,100 k-points) on 16 vCPUs (AMD EPYC).", "r²SCAN+rVV10 single point (9 atoms, 640 k-points, spin-polarised): 1.8 min on 16 vCPUs (AMD EPYC).", "Together these used 1.9 vCPU-hours."]}}